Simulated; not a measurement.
{"formula": "Mg10Si3O14(OH)4", "space_group": "Pnnm", "property": "relaxed structure and ground state", "method": {"name": "vdW-DF3-opt2", "program": "VASP 6.6.1", "in_general": "The crystal is relaxed with density functional theory in VASP, a plane-wave PAW code, using vdW-DF3-opt2, a nonlocal van der Waals functional, with spin. DFT starts from a learned potential's guess (PET-MAD or PET-OMat) where that lies near the starting structure, and from the starting structure too where the guess goes far. A few collinear magnetic orders are tried wherever a moment survives, and the relaxation keeps the starting symmetry unless such an order lowers it. All this is at 0 K, for perfectly ordered crystals, without zero-point energy, spin–orbit coupling or a Hubbard U. VASP gives the energies, forces and stresses, and our own optimiser moves the atoms and the cell, with the stress corrected for the finite cutoff."}, "values": {"volume_Å3_per_atom": 8.99, "density_g_per_cm3": 3.27, "formation_energy_eV_per_atom": -2.66, "band_gap_eV": 5.16, "least_direct_gap_eV": 5.16, "magnetic_order": "none"}, "structure": {"cell": {"a": 5.122, "b": 14.024, "c": 8.76}, "sites": [["Mg", "4e", 0, 0, 0.3414], ["Mg", "4f", 0, 0.5, 0.3219], ["Mg", "4g", 0.3321, 0.1742, 0], ["Mg", "8h", 0.158, 0.8231, 0.176], ["H", "8h", 0.0794, 0.1901, 0.3981], ["Si", "2a", 0, 0, 0], ["Si", "4g", 0.0146, 0.3764, 0], ["O", "4g", 0.0077, 0.2583, 0], ["O", "4g", 0.2949, 0.5862, 0], ["O", "4g", 0.3049, 0.9208, 0], ["O", "8h", 0.0187, 0.247, 0.3415], ["O", "8h", 0.1451, 0.0735, 0.1456], ["O", "8h", 0.1683, 0.4139, 0.157]], "relaxed_in": "vdW-DF3-opt2", "starting_structure": "a published one from the Crystallography Open Database, whose coordinates are uncertain", "before_relaxation": {"space_group": "Pnn2", "cell": {"a": 5.109, "b": 14.024, "c": 8.733}, "sites": [["Mg", "2a", 0, 0, 0], ["Mg", "2a", 0, 0, 0.317], ["Mg", "2b", 0, 0.5, 0.3339], ["Mg", "2b", 0, 0.5, 0.9755], ["Mg", "4c", 0.1539, 0.176, 0.8383], ["Mg", "4c", 0.1642, 0.1775, 0.4873], ["Mg", "4c", 0.1721, 0.3269, 0.1572], ["H", "4c", 0.1, 0.8, 0.0625], ["H", "4c", 0.18, 0.73, 0.2125], ["Si", "2a", 0, 0, 0.6548], ["Si", "4c", 0.0141, 0.6234, 0.6574], ["O", "4c", 0.0048, 0.7402, 0.6555], ["O", "4c", 0.012, 0.7552, 0.0005], ["O", "4c", 0.022, 0.7505, 0.3174], ["O", "4c", 0.144, 0.924, 0.5094], ["O", "4c", 0.147, 0.9298, 0.8006], ["O", "4c", 0.153, 0.5855, 0.5026], ["O", "4c", 0.185, 0.5889, 0.8146], ["O", "4c", 0.1931, 0.5783, 0.1575], ["O", "4c", 0.2088, 0.9153, 0.1689]]}}, "measured": ["Measured at an unlisted temperature: a = 5.089 Å, b = 13.968 Å and c = 8.696 Å (Pacalo and Parise, American Mineralogist 77, 681, 1992; COD 9001445). That crystal was made under high pressure. The relaxed volume is 1.8% larger. In the measured cell, the relaxed fractional coordinates put every atom but H within 0.02 Å of its measured place, and every H within 0.12 Å. A measured place of H is often rough, above all where it was found with X-rays, which hardly see H and put it too near the atom that it is bonded to.", "The calculation began from the structure of COD 9007379 (Koch-Müller et al., Physics and Chemistry of Minerals, 2005)."], "notes_on_the_results": {"notes": ["Relaxed Mg₁₀Si₃O₁₄(OH)₄: space group Pnnm, 70 atoms in the primitive cell, 8.99 Å³ per atom, 3.27 g/cm³", "The crystal began in space group Pnn2 with 70 atoms in the primitive cell, and ended within 0.03 Å of this higher symmetry.", "Neighbours: Mg1, Mg2 and Mg3 have 6 O at 2.02 to 2.29 Å [MgO₆ octahedron, uneven bonds, angles 73 to 100°]. Mg4 has 6 O at 1.97 to 2.20 Å [MgO₆ octahedron, uneven bonds, angles 75 to 100°]. H has 1 O at 0.99 Å, and faces 1 O at 1.83 Å (O–H···O 178°). Si1 has 6 O (4 at 1.80 and 2 at 1.92 Å) [SiO₆ octahedron]. Si2 has 4 O (1 at 1.66 and 3 at 1.67 Å) [SiO₄ tetrahedron]. O1 and O6 have 1 Si at 1.66 to 1.67 Å and 3 Mg at 2.04 to 2.13 Å. O2 has 1 Si at 1.67 Å and 2 Mg at 2.12 Å. O3 has 1 Si at 1.92 Å and 5 Mg (2 at 2.16, 2 at 2.20 and 1 at 2.29 Å). O4 has 1 H at 0.99 Å and 3 Mg (1 at 1.97, 1 at 1.98 and 1 at 2.02 Å). O5 has 1 Si at 1.80 Å and 4 Mg (1 at 2.11, 1 at 2.13 and 2 at 2.14 Å). The shortest Mg–Mg distance is 2.78 Å, Mg–Si 2.98 Å and Si–Si 3.47 Å.", "DFT ends in this structure both from the starting structure and from a learned potential's guess.", "Formation energy: −2.660 eV per atom, from hcp Mg (space group P6_3/mmc), H₂ molecules, Si (space group Fd-3m) and O₂ molecules.", "Magnetism: no moments survive from a start with parallel spins.", "Band gap (vdW-DF3-opt2): 5.16 eV, direct, at Γ."]}, "run_times": {"this_calculation": ["The learned potential PET-MAD, first guess at the structure, which DFT may not use (70 atoms): 20 s on 4 vCPUs (AMD EPYC).", "VASP, vdW-DF3-opt2 single point, 2 runs (70 atoms, 12 k-points, spin-polarised, light settings): 8.7 to 12 min each on 32 vCPUs.", "The learned potential PET-OMat, finite-difference Hessian to precondition DFT's relaxation, 3 runs (70 atoms): 20 to 33 s each on 4 vCPUs, summing to 76 s.", "VASP, vdW-DF3-opt2 relaxation, 3 runs (70 atoms): from 20 min (36 k-points, 3 steps) to 44 min (12 k-points, 10 steps) on 32 vCPUs (AMD EPYC), summing to 98 min.", "VASP, vdW-DF3-opt2 single point with band energies (70 atoms, 16 k-points, bands at 51 k-points): 25 min on 32 vCPUs (AMD EPYC).", "Together these used 77 vCPU-hours."]}}